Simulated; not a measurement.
{"property": "binding of a point defect to a dislocation", "host": "BAs", "host_structure": "zinc-blende", "dislocation": "30° Shockley partial", "burgers_vector": "1/6⟨112⟩, 1.95 Å long", "line": "⟨110⟩", "glide_plane": "{111}", "core": "As core", "form": "glide set, with its core atoms paired along the line", "defect": "Ge in place of B", "series": ["Substitutes for B, and its vacancy, at the 30° Shockley partial (As core) in BAs, by defect", "Ge in place of B at the dislocations of BAs, by dislocation"], "definition": "The defect's energy in the perfect crystal less that at its best place found at the core, each over the same cell without it, so that a positive value means attraction. The defect is defined by the atoms added and removed, and may take any shape. The main value has the Fermi level at the middle of each method's own gap, and on each side the charge that HSE06 makes stable there, among those found. The cores' own bands keep their filling.", "cell": "A periodic cell of 576 atoms, 13.5 Å long along the line, has two straight dislocations of opposite sign, joined by a ribbon of intrinsic stacking fault. Each lies 16 Å from the nearest other, and the cell was strained to cancel its mean stress, except along the line. The two cores are chemically unlike, and can carry opposite charges, which shifts each one's electrostatic potential. One dislocation takes the defect.", "method": "Plane-wave PAW DFT in our DFT code, at 0 K, with no vibrations or spin–orbit coupling. Every run has a cutoff of 330 eV (the middle of its fade, and below the program's default for many elements), with our DFT code's larger frozen core for As, and Gaussian smearing of 0.01 eV. r²SCAN relaxed the structures, at its own lattice. The values in HSE06 and a dielectric-dependent r²SCAN hybrid (10.7% exact exchange, which is 1/ε∞ in r²SCAN) are single points on those. Each supercell's energy follows our DFT code's search for lower electronic states, magnetic ones included. The reference is a perfect supercell of 576 atoms with the same length along the line. Forces are under 0.02 eV/Å, at the k-point (¼, ¼, ¼). Charged cells have Kumagai and Oba's correction, with r²SCAN's static permittivity (a mean of 9.4), and the two cells are aligned by the potential at the atoms farthest from the cores. A charge counts only where our own test finds its carriers bound to the defect, and not spread through the cell or along a core. A carrier that only a hybrid's own relaxation would trap is missed.", "search": "At the core the learned potential PET-MAD made 68 relaxations, from unlike sites and from random leaps. At each charge of the main search another learned potential relaxed 47 starts. DFT relaxed 16 structures: the lowest of those and some sites picked for their strain or bonding, and at other charges its own lowest and some with a bond opened. The perfect crystal was searched likewise, with 3 in DFT.", "known_errors": "This kind of calculation missed its small check against measurements. In Si, r²SCAN binds neutral O 44% and neutral B 90% more strongly than measured, and neutral Au 53% more weakly, though measurements average over sites. A weaker check of sites, mostly against images of nitride alloys, passed with 9 of 10: in eight cases in GaN, AlN and diamond (four from one experiment) r²SCAN puts the solute on the observed side of the core, as its size alone would, and in GaN it picks the dislocation that gathers more Al, but not the one that gathers more Mg. Binding energies in other hosts, and the charge levels, are unchecked. In 15 repeats, a cell with 1.8 times the atoms changed r²SCAN's binding by 0.025 eV (3%) on average, and by up to 0.08 eV (20%) for a charged dopant in GaAs. In 5, a longer line changed it by 0.016 eV (1%) on average. In 29 random cases, two searches from different seeds, one twice as wide and neither with exchanges of atoms, gave main values within 0.05 eV in 25. For a vacancy and an interstitial in SiC they differed by 0.6 and 0.7 eV (19 and 66%). In 6 cases the energy at some charge differed by over 0.1 eV, so the other charges and the levels are less sure. On 67 bindings in 14 semiconductors, r²SCAN in VASP differed by 0.024 eV (2%) on average, and at most by 0.18 eV (43%), for Cu in InP. That leaves out five in which VASP ended in another spin state, and those in which it gave no value. In 58 tests of r²SCAN, PBEsol and RPBE on small cells, these settings gave forces within 0.5% of those at 600 eV with the default cores.", "doubts": ["A charged defect's binding here includes the electrostatic potential of a charged line, which depends on the distance to the other core, and in a real crystal on its screening.", "Some of these results are doubtful; see the notes after them."], "charge": {"at_the_core": -1, "in_the_perfect_crystal": 1}, "binding_energy_eV": {"r²SCAN": 0.9, "HSE06": 0.69, "dielectric-dependent r²SCAN hybrid": 0.83}, "agreement": "All find attraction. They span 0.21 eV, or 26% of their mean size.", "by_charge": {"+1": {"r²SCAN at the core": "4 As at 2.30–2.41 Å, 0.0 μB", "r²SCAN in the perfect crystal": "4 As at 2.32 Å, 0.0 μB", "binding_eV": {"r²SCAN": 0.5, "HSE06": 0.49}}, "0": {"r²SCAN at the core": "leaves electrons in a band", "r²SCAN in the perfect crystal": "leaves electrons in a band"}, "−1": {"r²SCAN at the core": "4 As at 2.30–2.49 Å, 0.0 μB", "r²SCAN in the perfect crystal": "leaves electrons in a band"}, "−3": {"r²SCAN at the core": "leaves electrons in a band", "r²SCAN in the perfect crystal": "not calculated"}}, "charge_levels": {"about": "Transitions between the charges that count, in eV above the perfect crystal's valence edge, so with no shallow, hydrogen-like ones. HSE06 has only the charges that r²SCAN makes stable in or near its gap, at the core or in the crystal. The core's are given only within the window in which the clean core stays neutral, as judged by the clean array's bands and by opening a bond to trap two carriers.", "r²SCAN": {"crystal's_gap": 1.4, "in_the_perfect_crystal": "none found", "window": [0.11, 0.7], "at_the_core": {"+1/−1": 0.5}, "binding_eV_with_the_Fermi_level_at_the_window's_ends": [0.5, 0.9]}, "HSE06": {"crystal's_gap": 1.84, "in_the_perfect_crystal": "none found", "window": [0.12, 1.16], "at_the_core": {"+1/−1": 0.82}, "binding_eV_with_the_Fermi_level_at_the_window's_ends": [0.49, 1.17]}}, "by_place": {"about": "r²SCAN's binding at each unlike place that it relaxed, with the charge +1 there and in the perfect crystal. It leaves out 1 where the defect didn't hold that charge or the other dislocation changed, which may be lower.", "columns": ["x from the core's middle (Å)", "y", "the clean site's volume (% over the crystal's)", "nearest atoms", "binding (eV)"], "rows": [[0.4, 2.7, 6.0, "4 As at 2.30–2.41 Å", 0.5], [0.4, 2.7, 6.9, "4 As at 2.30–2.41 Å", 0.49], [-2.6, 2.8, 0.9, "4 As at 2.34–2.36 Å", 0.25], [1.6, 0.0, 6.2, "4 As at 2.33–2.37 Å", 0.06], [-6.9, -8.3, 0.0, "4 As at 2.31–2.32 Å", 0.0, "between the dislocations"], [0.9, -5.6, -3.1, "4 As at 2.28–2.31 Å", -0.52]]}, "structures_in_r²SCAN": {"about": "Of the main states. Atoms are given in Å from the guest, with z along the line, and at the core y normal to {111}. The crystal's nearest neighbours are 2.07 Å apart. A Löwdin charge depends on its basis, and suits only a comparison of the two places.", "clean_core": {"period_ang": 6.77, "in_6.77_ang_of_line": {"rings_of_3_4_5_or_7_atoms": {"5": 3}, "atoms_without_their_four_usual_neighbours": {"As bonded to 1 As and 3 B": 2}}, "shortest_and_longest_bonds_ang": {"B–As": [2.01, 2.19], "As–As": [2.6, 2.6]}, "least_and_greatest_bond_angle_deg": [93, 125]}, "at_the_core": {"ang_from_the_core's_middle": 1.6, "side": "level with its middle", "clean_site's_Voronoi_volume_percent_over_the_crystal's": -0.2, "clean_site's_neighbours": {"As": 4}, "electron's_potential_energy_at_the_clean_site_over_the_far_atoms'_eV": -0.31, "nearest_atoms": "4 As at 2.30–2.49 Å", "ang_off_its_site": 0.39, "host_atoms_that_moved_over_0.3_bonds": 1, "Lowdin_charge_e": 0.15, "moment_added_to_the_cell_muB": 0.0, "charge_correction_eV": 0.1, "atoms": ["Ge 0.00 0.00 0.00", "As 1.72 -0.89 -1.24", "As -1.44 -0.67 1.71", "As 0.06 2.35 0.18", "As -1.32 -0.67 -2.01", "As 1.43 -0.74 2.44", "B -0.24 0.08 3.29", "B 1.57 -2.83 -0.64", "B -1.38 -2.74 1.35", "B -0.98 2.87 -1.58", "As -0.41 -3.41 -0.43", "B 3.44 0.06 -0.91", "B 2.10 2.85 0.44", "B -0.99 2.91 1.85", "B -3.27 0.12 1.57", "B -0.27 0.06 -3.64", "B -3.20 0.10 -1.86", "B -1.37 -2.75 -2.09"]}, "in_the_perfect_crystal": {"nearest_atoms": "4 As at 2.32 Å", "ang_off_its_site": 0.0, "host_atoms_that_moved_over_0.3_bonds": 0, "Lowdin_charge_e": 0.14, "moment_added_to_the_cell_muB": 0.0, "charge_correction_eV": 0.09, "atoms": ["Ge 0.00 0.00 0.00", "As 1.10 -0.77 1.89", "As 1.10 -0.77 -1.89", "As -2.18 -0.77 0.00", "As 0.00 2.32 0.00", "B 0.00 0.00 3.44", "B 0.00 0.00 -3.44", "B -2.98 0.00 -1.73", "B -2.98 0.00 1.73", "B -1.00 2.81 -1.73", "B -1.00 2.81 1.73", "B -1.99 -2.82 0.00", "B 2.00 2.81 0.00", "B 2.99 0.00 -1.72", "B 2.99 0.00 1.72", "B 1.00 -2.82 -1.72", "B 1.00 -2.82 1.72"]}}, "notes_on_the_results": {"doubts": ["In r²SCAN the clean cell would itself take up charge at that Fermi level, so the neutral line isn't the true reference there."]}, "run_times": ["r²SCAN relaxation of the host alone in the dipole's cell, with a search for lower electronic states, in our DFT code (576 atoms): 33 s on one H100.", "a search of a defect's sites and shapes, with the learned potential PET-MAD, 2 runs (576 atoms): 271 to 325 s each on 16 vCPUs (AMD EPYC).", "r²SCAN relaxation of the defect in the dipole's cell, with a search for lower electronic states, in our DFT code, 16 runs (576 atoms): 21 to 49 s each on one H100.", "relaxations with a learned potential, and not DFT, 7 runs (576 atoms): 3 to 12 s each on one shared H100.", "r²SCAN relaxation of the host after the guest has left, in the dipole's cell, with a search for lower electronic states, in our DFT code, 2 runs (576 atoms): 22 to 26 s each on one H100.", "HSE06 single point of the defect in the dipole's cell, with a search for lower electronic states, in our DFT code, 2 runs (576 atoms): 36 to 41 s each on one H100.", "HSE06 single point of the host alone in the dipole's cell, with a search for lower electronic states, in our DFT code (576 atoms): 39 s on one H100.", "r²SCAN relaxation of carriers that the clean core traps, in the dipole's cell, with a search for lower electronic states, in our DFT code, 2 runs (576 atoms): 25 to 28 s each on one H100.", "HSE06 single point of carriers that the clean core traps, in the dipole's cell, with a search for lower electronic states, in our DFT code (576 atoms): 38 s on one H100.", "dielectric-dependent r²SCAN hybrid single point of the defect in the dipole's cell, with a search for lower electronic states, in our DFT code (576 atoms): 48 s on one H100.", "dielectric-dependent r²SCAN hybrid single point of the host alone in the dipole's cell, with a search for lower electronic states, in our DFT code (576 atoms): 48 s on one H100.", "r²SCAN relaxation of the host alone in the perfect supercell, with a search for lower electronic states, in our DFT code (576 atoms): 20 s on one H100.", "r²SCAN relaxation of the defect in the perfect supercell, with a search for lower electronic states, in our DFT code, 3 runs (576 atoms): 20 to 48 s each on one H100.", "HSE06 single point of the defect in the perfect supercell, with a search for lower electronic states, in our DFT code (576 atoms): 36 s on one H100.", "HSE06 single point of the host alone in the perfect supercell, with a search for lower electronic states, in our DFT code (576 atoms): 38 s on one H100.", "dielectric-dependent r²SCAN hybrid single point of the defect in the perfect supercell, with a search for lower electronic states, in our DFT code (576 atoms): 46 s on one H100.", "dielectric-dependent r²SCAN hybrid single point of the host alone in the perfect supercell, with a search for lower electronic states, in our DFT code (576 atoms): 47 s on one H100."]}